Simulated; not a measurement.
{"formula": "Mn3Pd2Au3", "space_group": "P-62m", "property": "magnetocrystalline anisotropy and orbital moments", "method": {"name": "r²SCAN with spin–orbit coupling, in the projected form, by second variation, summed by tetrahedra, without the spins' canting", "program": "dft", "known_error": "On 20 ferromagnetic metals in our tests, given their measured structures and orders, it had the measured easy direction for 16 and the anisotropy constant within a factor of two for 10, but another order can reverse its sign. r²SCAN has no unique form for spins that can tilt. On 60 random magnets with small cells, in the DFT code but with smearing, older PAW data and coarser k-meshes, the spin–orbit part in its multicollinear form, which we trust less, differed from the projected form's by a median of 21%, and had the other sign for 6."}, "notes": ["With so heavy an element, second variation can be a third off a self-consistent result.", "The anisotropy is for 0 K, and includes the dipolar energy. We haven't tested the orbital moments against measurements.", "The remaining notes are on the crystal's structure and ground state.", "r²SCAN can give a metal moments that are too large, or that the real one lacks, and can choose the wrong order.", "r²SCAN's large moments on Mn made several metals' volumes over 5% too large in our tests."], "caution": "The crystal's structure or ground state is in some doubt; see the notes after the results.", "values": {"anisotropy_constant_MJ_per_m3": 0.93, "anisotropy_energy_meV_per_magnetic_atom": 0.25, "easy_axis": "[0.91 1 0]", "hard_axis": "c", "direction_is_clear_of_the_k_point_error": true, "orbital_moments_μB": {"spins along [0.91 1 0]": {"Mn": 0.007}, "spins along [4 −3 0]": {"Mn": 0.008}}}, "structure": {"cell": {"a": 7.243, "c": 2.841}, "sites": [["Mn", "3f", 0.3915, 0, 0], ["Pd", "2d", "1/3", "2/3", 0.5], ["Au", "3g", 0.7633, 0, 0.5]], "relaxed_in": "r²SCAN", "starting_structure": "a calculated one from the Alexandria database"}, "ground_state": {"method": "r²SCAN", "program": "dft", "energy_above_hull_meV_per_atom": 60, "magnetic_order": "antiferromagnetic"}, "notes_on_the_results": {"notes": ["In the calculated order, spins are opposed in all of the Mn–Mn pairs at 2.84 Å and in 1/3 at 3.87 Å. The real crystal's pattern can be another.", "Spin–orbit coupling is added to the collinear state by second variation. In r²SCAN the spin moments within atomic spheres are Mn ±4.15 μB.", "The easiest direction is [0.91 1 0]. Spins along [4 −3 0] cost 0.249 meV per magnetic atom more, and along c, the hardest, 0.590. The barrier between the first two is K = 0.93 MJ/m³, to within about 0.03 from the k-points and how they are summed. The order has less symmetry than the crystal, and this is for the domain whose spins are reversed by the shortest step along [110] and kept by that along a.", "In meV per magnetic atom, the energy along [4 −3 0] less that along [0.91 1 0] is made of +0.249 from spin–orbit coupling in second variation with smearing, +0.002 from removing the smearing and −0.002 from the dipolar fields between the atoms (without a sample's shape). Half the change in each element's spin–orbit energy is Mn −0.006, Pd +0.020, Au +0.233. That splits what two elements cause together equally between them, and would add up to the first part if second order were exact.", "Orbital moments are means over a site's atoms, projected on orthogonalised (Löwdin) atomic orbitals, in second variation, and positive where parallel to the atom's spin.", "The dipolar part is summed over the spin density of the run without spin–orbit coupling. It leaves out each atom's field on itself, taking an atom to be all the points that lie nearest to it.", "In its projected form, r²SCAN sees the spin density only along the direction that is being tested, so a tilt of the spins away from that direction has no exchange field. Symmetry lets the spins cant when they lie along some of these directions. The projected form leaves out the energy of that canting, which can exceed the whole anisotropy, and reverse its sign.", "The finest k-mesh has 3,645 points. The directions' energies are summed on it by tetrahedra, which have no smearing but converge more slowly with the k-mesh. The density, the spin and orbital moments and the elements' shares have a Gaussian smearing of 0.1 eV. The PAW data and the cutoff, of 528 eV, are the defaults of the DFT code.", "The remaining notes are on the crystal's structure and ground state.", "In its magnetic order, a distortion strains the crystal by up to 0.6% and shifts atoms by up to 0.05 Å, which is averaged out in the structure that is given."]}, "run_times": {"this_property": ["r²SCAN single point (16 atoms, 135 k-points, spin-polarised): 84 s on 8 vCPUs (Intel Xeon).", "NumPy and SciPy, dipolar sum over the spin density: 8 s on 8 vCPUs (Intel Xeon).", "r²SCAN single point with force-theorem magnetic anisotropy, continued from the converged state, 2 runs (16 atoms, 135 k-points, spin-polarised): 14 min (1,080-point k-mesh for the non-self-consistent bands) and 35 min (3,645-point k-mesh for the non-self-consistent bands) on 8 vCPUs (Intel Xeon).", "Together these used 6.7 vCPU-hours."]}}